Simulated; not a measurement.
{"series": "Core levels after adsorption of OHx on bare Rh(111)", "what_changes": "the number of H", "about": "These values are gathered from the members' own records, and the series may have further members that aren't given here. A pair of members is compared in the methods that have both. The methods disagree on it if two put it in opposite orders, each by more than any stated margin, and it's otherwise too close to tell if one is within that margin. Signs are counted likewise. A percentage is null where the mean size is within the margin. Agreement between methods doesn't show that they're right.", "quantities": [{"quantity": "O 1s binding energy from the Fermi level, in eV", "methods_and_checks": ["Plane-wave PAW DFT in VASP 6.6.1, as the difference of total energies with and without a core hole, corrected on a surface for the hole's periodic images. Each functional takes the same structure, which r²SCAN+rVV10 in our DFT code relaxed, mostly from a learned potential's proposal. Each element's binding energies are tied to one measured line, so the functionals' agreement on their size shows little, and it's their changes between members that test them. The runs have a frozen core, and on our test molecules r²SCAN's 2p shifts of Al, Si, P and S were on average 6 to 7% larger than all-electron PySCF's, by up to 0.6 eV, and some metals' were off by as large a share or more. A small shift whose initial- and final-state parts nearly cancel can be off by a larger one. A member with unlike atoms of an element gives the sort that its note names. Unless the quantity names an element, that atom can be of another element from one member to the next, as the one that binds comes first. Outside metals each face has its own zero, its vacuum level, so a change of binding energy between faces includes that of their potentials, and spectra wouldn't show it as it stands. Members can differ in their site and coverage, and their own records have the known errors."], "members": [{"member": "O", "note": "1s of O, bonded to 3 Rh of the surface", "r²SCAN": 529.82, "RPBE": 529.97, "PBEsol": 530.19}, {"member": "OH", "note": "1s of O in OH, bonded to H, and to 3 Rh of the surface", "r²SCAN": 531.28, "RPBE": 531.31, "PBEsol": 531.46}, {"member": "H2O", "note": "1s of O in H2O, bonded to 2 H, and to Rh of the surface", "r²SCAN": 533.15, "RPBE": 533.07, "PBEsol": 533.0}], "agreement": {"margin": 0.1, "all methods": {"on_each_member's_sign": {"agree": 3, "disagree": 0}, "on_each_pair's_order": {"agree": 3, "disagree": 0}}, "RPBE against r²SCAN": {"on_each_member's_sign": {"agree": 3, "disagree": 0}, "on_each_pair's_order": {"agree": 3, "disagree": 0}, "mean_difference": 0.0333, "mean_absolute_difference_as_percent_of_the_mean_size": 0.0, "mean_absolute_difference_in_changes_between_members_as_percent_of_their_mean_size": 6.9}, "PBEsol against r²SCAN": {"on_each_member's_sign": {"agree": 3, "disagree": 0}, "on_each_pair's_order": {"agree": 3, "disagree": 0}, "mean_difference": 0.133, "mean_absolute_difference_as_percent_of_the_mean_size": 0.0, "mean_absolute_difference_in_changes_between_members_as_percent_of_their_mean_size": 15.6}}}, {"quantity": "shift from the substrate's own line, of a surface atom that the species has changed, in eV", "methods_and_checks": ["Plane-wave PAW DFT in VASP 6.6.1, as the difference of total energies with and without a core hole, corrected on a surface for the hole's periodic images. Each functional takes the same structure, which r²SCAN+rVV10 in our DFT code relaxed, mostly from a learned potential's proposal. Each element's binding energies are tied to one measured line, so the functionals' agreement on their size shows little, and it's their changes between members that test them. The runs have a frozen core, and on our test molecules r²SCAN's 2p shifts of Al, Si, P and S were on average 6 to 7% larger than all-electron PySCF's, by up to 0.6 eV, and some metals' were off by as large a share or more. A small shift whose initial- and final-state parts nearly cancel can be off by a larger one. A member with unlike atoms of an element gives the sort that its note names. Unless the quantity names an element, that atom can be of another element from one member to the next, as the one that binds comes first. Outside metals each face has its own zero, its vacuum level, so a change of binding energy between faces includes that of their potentials, and spectra wouldn't show it as it stands. Members can differ in their site and coverage, and their own records have the known errors."], "members": [{"member": "O", "note": "3d5/2 of surface Rh bonded to 9 Rh, and to O of the species", "r²SCAN": -0.11, "RPBE": -0.14, "PBEsol": -0.14}, {"member": "OH", "note": "3d5/2 of surface Rh bonded to 9 Rh, and to O of the species", "r²SCAN": -0.31, "RPBE": -0.32, "PBEsol": -0.31}, {"member": "H2O", "note": "3d5/2 of surface Rh bonded to 9 Rh, and to O of the species", "r²SCAN": -0.2, "RPBE": -0.24, "PBEsol": -0.22}], "agreement": {"margin": 0.1, "all methods": {"on_each_member's_sign": {"agree": 3, "disagree": 0}, "on_each_pair's_order": {"agree": 1, "disagree": 0, "too_close_to_tell": 2}}, "RPBE against r²SCAN": {"on_each_member's_sign": {"agree": 3, "disagree": 0}, "on_each_pair's_order": {"agree": 1, "disagree": 0, "too_close_to_tell": 2}, "mean_difference": -0.0267, "mean_absolute_difference_as_percent_of_the_mean_size": 12.9, "mean_absolute_difference_in_changes_between_members_as_percent_of_their_mean_size": 15.0}, "PBEsol against r²SCAN": {"on_each_member's_sign": {"agree": 3, "disagree": 0}, "on_each_pair's_order": {"agree": 1, "disagree": 0, "too_close_to_tell": 2}, "mean_difference": -0.0167, "mean_absolute_difference_as_percent_of_the_mean_size": 8.1, "mean_absolute_difference_in_changes_between_members_as_percent_of_their_mean_size": 15.0}}}]}